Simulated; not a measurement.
{"formula": "W0.5Ta0.5S2", "space_group": "R3m", "property": "random alloy", "of": {"alloy": "W1-xTaxS2", "x": 0.5}, "method": {"name": "r²SCAN+rVV10 on a special quasirandom cell of 60 atoms, at 0 K and without the entropy of mixing", "program": "The DFT code, and icet 4.0 for the arrangement", "known_error": "We have no test on such alloys, and in our tests on eight alloys of two metals, the mixing energy missed the measured or fitted one by 17 meV per atom on average, and by 48 in Cu–Au."}, "notes": ["The distances are means over each shared site's 6 nearest atoms.", "The formation energy is relative to bcc Ta, bcc W and orthorhombic S₈."], "values": {"mixing_energy_meV_per_atom": 4.1, "interaction_parameter_eV_per_shared_site": 0.049, "formation_energy_eV_per_atom": -1.057, "net_spin_moment_μB_per_atom": 0.01, "density_g_per_cm3": 7.3, "volume_Å3_per_atom": 18.69, "volume_above_vegards_law_percent": -1.0, "mean_nearest_neighbour_distances_Å": {"W–S": 2.42, "Ta–S": 2.45}}, "structure": {"cell": {"a": 3.253, "c": 18.345}, "sites": [[{"W": 0.5, "Ta": 0.5}, "3a", 0, 0, 0], ["S", "3a", 0, 0, 0.2489], ["S", "3a", 0, 0, 0.4179]], "relaxed_in": "r²SCAN+rVV10", "starting_structure": "one between the relaxed WS2 and TaS2, both begun in the structure of WS2, which is a measured one from the Crystallography Open Database"}, "ground_state": {"method": "r²SCAN+rVV10", "program": "dft", "energy_above_hull_meV_per_atom": 4}, "notes_on_the_results": {"notes": ["The cell has no gap in r²SCAN+rVV10, so HSE06 wasn't run.", "The mixing energy takes the end members on the cell's own k-points, and would be 4.1 meV per atom with them on their usual meshes. In our tests on small cells of metals, the k-points left errors of up to 4 meV per atom in the mixing energy.", "The cell's spins were started in the ferromagnetic order that was found for TaS2. No other start was tried, so a lower state may exist, and a real alloy's spins may be disordered. The mixing energy is taken from each end member's own lowest state, which for WS2 has no moments.", "The structure is the supercell's average, in WS2's symmetry, and the atoms lie up to 0.11 Å from its sites. A learned potential took the relaxation's first steps, and DFT finished it.", "Another structure of this formula, one from OQMD in space group Cmm2, lies 12 meV per atom above the crystal."]}, "run_times": {"this_property": ["r²SCAN+rVV10 single point, 7 runs: from 2 s (3 atoms, 108 k-points) to 14 s (6 atoms, 289 k-points, spin-polarised, light settings) on 4 vCPUs (AMD EPYC), summing to 68 s.", "r²SCAN+rVV10 single point, 5 runs: from 8 s (6 atoms, 392 k-points, spin-polarised, light settings) to 7.9 min (60 atoms, 100 k-points, spin-polarised) on 16 vCPUs (AMD EPYC), summing to 8.7 min.", "r²SCAN+rVV10 relaxation, 2 runs (3 atoms): 5 s (722 k-points, 4 steps) and 8 s (196 k-points, 7 steps) on 4 vCPUs.", "r²SCAN+rVV10 relaxation, 5 runs (spin-polarised): from 10 s (3 atoms, 722 k-points, 7 steps) to 15 min (60 atoms, 48 k-points, 6 steps) on 16 vCPUs (AMD EPYC), summing to 28 min.", "r²SCAN+rVV10 single point with band energies, 2 runs (3 atoms, 196 k-points): 3 s (bands at 37 k-points) and 4 s (bands at 151 k-points) on 4 vCPUs (AMD EPYC).", "r²SCAN+rVV10 single point with band energies, 3 runs (3 atoms, 4,000 k-points, spin-polarised): from 10 s (bands at 11 k-points) to 15 s (bands at 396 k-points) on 16 vCPUs (AMD EPYC), summing to 38 s.", "r²SCAN+rVV10+SOC single point with band energies, 2 runs (3 atoms, 108 k-points): 3 s (bands at 11 k-points) and 3 s (with a search for the band edges over many further k-points) on 4 vCPUs (AMD EPYC).", "The learned potential PET-MAD, first guess at the structure, which DFT may not use (3 atoms): 11 s on 4 vCPUs (Intel Xeon).", "The learned potential PET-OMat, relaxations of the shaken end members, with the choice of their supercell (60 atoms): 85 s on 4 vCPUs (Intel Xeon).", "icet and the learned potential PET-OMat, search for a special quasirandom structure, and its relaxation to start DFT from (60 atoms): 48 s on 4 vCPUs (Intel Xeon).", "r²SCAN+rVV10 relaxation, unconverged (60 atoms, 48 k-points, spin-polarised, 6 steps): 14 min on 16 vCPUs (AMD EPYC).", "Together these used 14 vCPU-hours.", "Of these, the runs added for a random alloy's supercell (methods run: r²SCAN+rVV10, a learned potential) used 14 vCPU-hours.", "A calculation may also rest on runs that weren't added for it.", "Its runs, timed or not, include those on its pure end members."]}}